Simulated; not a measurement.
{"formula": "La3IrTe2", "space_group": "Fddd", "property": "orbital make-up of the electronic states", "method": {"name": "r²SCAN+rVV10, with Löwdin's projections of the states", "program": "our DFT code", "known_error": "In our tests on 61 crystals, our DFT code and VASP agreed within 0.05 eV on a centre and 1 point on a share nine times in ten, but another choice of orbitals often changes a share by 10 to 60% of itself, and typically moves a centre by 0.1 eV, or by 0.3 for an early metal's d and 0.7 for a metal's p."}, "notes": ["Our DFT code projects the states on free atoms' orbitals, made orthogonal by Löwdin's method, and our own script averages over energy, so counts and shares are approximate.", "A shell's centre is the mean energy of the middle 80% of its filled states, over all its element's atoms, and its marks are the means around their 10% and 90% points. Its count includes its share of the bonds, so a formally empty shell has one too.", "Energies are from the Fermi level, and states are counted down to −12 eV, or −17 for La 5d, Te 5s and Te 5p. A shell may have gaps between its marks, so its centre is a mean and needn't be a level. Weight in a distant band can pull a mark far out, and the centre too.", "Densities of states are of both spins, and are converged to about 5%, except beside narrow peaks and in dips. Those at the Fermi level are averaged over about 0.1 eV, so beside a steep edge they take in its tail.", "The rest of the states lies in shells that aren't named, such as most elements' outer s, or in no orbital, as between the atoms. Most metals' empty p shells aren't projected on, so their neighbours' counts and shares take in part of that weight.", "The d shell of La is wide enough to take in part of the neighbours' states, so its weight in the filled states and at the Fermi level can be too high.", "The f shell of La is empty in the free atom, so its count is mixed in from other states, and its weight in the filled states and at the Fermi level depends much on the projection.", "These states are calculated without spin–orbit coupling, which would split Ir 5d and Te 5p."], "values": {"filled_shells": {"La 5d": {"electrons_per_atom": 2.1, "centre_eV": -2.76, "lower_mark_eV": null, "upper_mark_eV": -0.3}, "La 4f": {"electrons_per_atom": 0.2, "centre_eV": -2.39, "lower_mark_eV": -3.5, "upper_mark_eV": -0.6}, "Ir 5d": {"electrons_per_atom": 8.0, "centre_eV": -2.69, "lower_mark_eV": -3.4, "upper_mark_eV": -2.2}, "Te 5s": {"electrons_per_atom": 1.6, "centre_eV": -11.63, "lower_mark_eV": -11.9, "upper_mark_eV": -11.4}, "Te 5p": {"electrons_per_atom": 4.5, "centre_eV": -3.3, "lower_mark_eV": -4.3, "upper_mark_eV": -2.2}}, "states_at_the_fermi_level_per_eV_per_atom": 0.59, "mean_states_per_eV_per_atom_in_ranges_from_the_fermi_level": {"−1.5 to 0 eV": 0.22, "−0.3 to 0 eV": 0.48, "0 to 0.3 eV": 0.71, "0 to 1.5 eV": 0.71}, "shares_at_the_fermi_level_percent": {"La 5d": 71, "La 4f": 5, "Te 5p": 5, "Ir 5d": 2, "the rest": 16}, "states_at_the_fermi_level_per_eV_per_atom_of_its_element": {"La 5d": 0.84, "La 4f": 0.065, "Ir 5d": 0.071, "Te 5s": 0.008, "Te 5p": 0.093}}, "structure": {"origin_choice": 2, "cell": {"a": 8.997, "b": 12.964, "c": 26.07}, "sites": [["La", "16e", 0.3301, 0.125, 0.125], ["La", "32h", 0.0993, 0.3675, 0.2172], ["Ir", "16g", 0.125, 0.125, 0.0411], ["Te", "16g", 0.125, 0.125, 0.381], ["Te", "16g", 0.125, 0.125, 0.5473]], "relaxed_in": "r²SCAN+rVV10", "starting_structure": "a calculated one from the Alexandria database"}, "ground_state": {"method": "r²SCAN+rVV10", "program": "our DFT code", "energy_above_hull_meV_per_atom": 2, "magnetic_order": "none"}, "notes_on_the_results": {"notes": ["Part of La 5d lies far down, among the s bands, which pull its lower mark down to −6.0 eV, so that isn't given as a value.", "Within 1.5 eV of the Fermi level the density of states, per eV and atom and averaged over about 0.1 eV, is highest (1.21) at the upper end of that range. Unaveraged, it is under 0.002, as in a gap or a very light band, from about −1.88 to −0.58 eV."]}, "run_times": {"this_property": ["Our DFT code, r²SCAN+rVV10 single point with density of states (24 atoms, 5×5×5 k-mesh, 10×10×10 k-mesh for the density of states): 7.7 min on 16 vCPUs (Intel Xeon)."]}}